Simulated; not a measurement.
{"formula": "Ca3Y5", "space_group": "P4/mmm", "property": "magnetic moments under pressure", "method": {"name": "r²SCAN, from cells of slightly less and more volume with the shape and atoms relaxed, at 0 K", "program": "dft", "known_error": "In our tests of r²SCAN on three strongly magnetic metals, the net moment's fall with pressure was within 12% of the measured one in two of them, but three times too small in YFe₂, and in 29 crystals whose d ln m/d ln V was 1 or more, another meta-GGA found no magnetic order in half, and typically differed by a factor of two in the rest."}, "notes": ["The remaining notes are on the crystal's structure and ground state.", "r²SCAN can give a metal moments that are too large, or that the real one lacks, and can choose the wrong order."], "values": {"log_moment_slope_with_log_volume": 0.19, "hydrostatic_bulk_modulus_GPa": 28.4}, "structure": {"cell": {"a": 3.726, "c": 21.231}, "sites": [["Ca", "1a", 0, 0, 0], ["Ca", "2h", 0.5, 0.5, 0.1431], ["Y", "1b", 0, 0, 0.5], ["Y", "2g", 0, 0, 0.2773], ["Y", "2h", 0.5, 0.5, 0.388]], "relaxed_in": "r²SCAN", "starting_structure": "a calculated one from the Alexandria database"}, "ground_state": {"method": "r²SCAN", "program": "dft", "energy_above_hull_meV_per_atom": 44, "magnetic_order": "antiferromagnetic"}, "notes_on_the_results": {"notes": ["With 2% less and more volume (steps of 0.02 in ln V), and the shape and atoms relaxed, in the same magnetic order, the pressure changes by +0.59 and −0.55 GPa, which is a bulk modulus of 28.4 GPa. Each 1% of volume changes a by 0.36% and c by 0.28%.", "The integral of the spin density's size, which is 0.69 μB per atom, changes by −0.43% when squeezed and by +0.35% when stretched, so d ln m/d ln V is 0.19."]}, "run_times": {"this_property": ["r²SCAN relaxation in a fixed cell, 7 runs (8 atoms, 507 k-points, spin-polarised): from 25 s (1 step) to 2.6 min (2 steps) on 16 vCPUs, summing to 7.4 min."]}}